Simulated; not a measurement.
{"material": "amorphous SiO₂/largely crystalline HfO₂ with an oxide layer of 75% Ta and 25% Y", "family": "dipole layers between amorphous silica and largely crystalline hafnia", "design": {"dopant": "Ta", "codopant": "Y", "share": 25}, "added_cations_1e14_per_cm2": {"Ta": 5.44, "Y": 1.81}, "method": "Learned potentials made this structure. NEP89 quenched the two films, and PET-MAD relaxed them, and then, with every mass set to 25 u, melted the middle of the stack at 5000 K, held it at 3200 K for 4.5 ps, cooled it to 1400 K in 9 ps and then to 100 K, and relaxed it. r²SCAN at 500 eV (PAW, Γ point, dipole correction) then relaxed it for up to 12 steps, towards 0.12 eV/Å. Atoms tagged 0 stayed where the potentials put them, and those tagged 2 moved as one body. The undoped stacks' and crystalline oxides' values were calculated beforehand in the DFT code, with the same PAW files. A threshold shift is the vacuum step of a blank, which is the same stack with a layer of HfO₂, less this stack's.", "check_against_measurements": "This method missed its check: for six elements, differences between mean shifts were 0.32 V off, where 0.25 was allowed and predicting no change gives 0.44. That supports a large change's direction, and not its size. The other quantities are unchecked. Measured with Y alone, in other stacks: −0.14 V for 0.1 nm of its oxide, and −0.22 V for 0.7 nm (Zheng et al., IEEE Transactions on Electron Devices, 2022).", "limits": "There is no silicon channel, gate metal or fixed charge, and the layer was put at the interface by hand. The potentials have no explicit long-range electrostatics. PET-MAD's energies favour large dipoles more than r²SCAN's do, so it probably exaggerates differences between layers. The slab's free faces can set its gap. The melt's height is fixed by an assumed volume for each oxide, which the added thickness mostly repeats.", "note": "This is one small glass. Its step scatters from glass to glass by 0.6 to 1.2 V, depending on the layer, so only the mean of many is a prediction. A state's shares are as the DFT code divides it among the atoms, and another division would give other shares.", "zero_of_the_shifts": "The blank only adds HfO₂ to HfO₂, which should shift nothing, yet its vacuum step lies 0.26 ± 0.05 V from that of the stack with no layer, for an unknown cause. So the zero of these shifts is unsure by about that much, and those from the blank were mostly more negative than the measured ones. This layer's mean shift is negative from the blank and positive from the stack with no layer, so the calculation doesn't show which way it moves a threshold.", "threshold_shift_of_all_cells_V": {"mean": -0.207, "standard_error": 0.069, "cells": 126, "mean_from_the_stack_with_no_layer": 0.056}, "r2SCAN": {"vacuum_step_hafnia_less_silica_eV": -2.011, "slab_gap_eV": 3.335, "highest_filled_state_shares": {"O": 0.96, "Si": 0.0, "Hf": 0.02, "Ta": 0.01, "Y": 0.0}, "lowest_empty_state_shares": {"O": 0.37, "Si": 0.0, "Hf": 0.63, "Ta": 0.0, "Y": 0.0}, "threshold_shift_V": 0.336, "largest_force_left_eV_per_angstrom": 0.096, "dopants": {"Ta": {"effective_coordination_number": 5.11, "oxygen_bond_angstrom": 1.948, "share_of_its_oxygens_on_Si": 0.17, "share_of_its_oxygens_on_Hf": 0.5}, "Y": {"effective_coordination_number": 4.02, "oxygen_bond_angstrom": 2.178, "share_of_its_oxygens_on_Si": 0.22, "share_of_its_oxygens_on_Hf": 0.22}}, "Si_O_Si_bridges": 45, "oxygens_on_one_Si": 6, "O_O_bonds": 0}, "structure_from_the_learned_potentials": {"cell_angstrom": [10.5, 10.5, 30.0], "elements": "O O O Si O O O Si Si Si O O O O Si O O O O O O O O O O Si Si O O O Si Si O Si O O Si O O O Si Si Si O Si O O Si O O O O O O O O Si O Si O O Si Si O Si O Si Si O Si O O O Hf O O Hf O O Hf O O O Hf O O Hf Hf Hf O O Hf Hf O O O Hf Hf O O O O O O O Hf O Hf Hf Hf O O O O O O O Hf O O Hf O O Hf O Hf O O O Hf Hf O Hf O O O O O O O O Hf Hf O O Ta O O Ta O O O O O Ta O O Ta O O O O Y O Y Ta Ta O O O", "tags": "10011101101011011000001010011010111000100000101001110010001011000011011122122111111212222111221121222212211112121222111122112111111121211222212111111111111111111111111111", "positions_angstrom": [[8.591, 10.088, 12.69], [8.244, 7.063, 5.378], [1.873, 1.411, 7.198], [2.961, 1.286, 13.131], [1.677, 5.164, 12.3], [2.63, 6.255, 10.253], [1.326, 9.439, 7.467], [7.393, 7.48, 10.48], [9.917, 2.666, 9.868], [7.905, 9.722, 8.674], [6.957, 1.458, 12.086], [9.821, 8.393, 6.657], [8.688, 7.671, 11.456], [2.086, 2.656, 12.887], [4.308, 3.884, 6.587], [2.267, 0.032, 12.412], [5.592, 3.109, 10.552], [9.495, 9.501, 9.004], [7.973, 9.884, 5.463], [5.726, 4.216, 5.864], [7.394, 2.097, 5.731], [3.8, 10.243, 7.692], [9.296, 2.077, 13.332], [7.485, 3.846, 7.78], [7.623, 6.198, 9.476], [7.238, 3.66, 6.167], [0.405, 1.994, 6.947], [0.743, 3.085, 10.686], [3.406, 9.457, 16.715], [1.698, 5.361, 7.934], [5.444, 7.127, 12.83], [2.68, 9.256, 8.314], [3.198, 3.81, 10.682], [1.805, 9.382, 11.403], [9.145, 1.51, 10.708], [7.784, 0.582, 7.793], [1.443, 4.853, 6.403], [3.001, 4.612, 5.892], [4.376, 1.463, 12.372], [8.394, 4.509, 5.389], [8.338, 4.94, 8.638], [3.43, 1.327, 7.587], [1.965, 6.646, 8.873], [0.536, 7.417, 8.93], [9.548, 8.808, 12.218], [4.382, 4.26, 8.191], [9.116, 4.073, 9.743], [0.031, 8.687, 8.059], [7.431, 8.528, 7.635], [2.421, 9.586, 9.909], [3.545, 6.251, 16.173], [7.532, 4.03, 15.196], [0.649, 3.451, 6.31], [0.347, 5.81, 5.6], [7.14, 9.072, 9.963], [4.195, 2.248, 6.5], [9.213, 5.822, 5.915], [9.158, 5.789, 7.542], [5.661, 2.437, 12.074], [9.852, 1.128, 6.067], [2.132, 7.946, 12.081], [1.905, 3.676, 11.632], [8.248, 0.815, 6.239], [3.086, 7.684, 8.254], [8.273, 8.459, 6.22], [10.147, 2.132, 8.342], [2.631, 6.432, 11.858], [4.289, 3.34, 9.591], [3.798, 1.894, 9.059], [8.555, 1.23, 12.218], [0.198, 9.465, 11.311], [6.1, 7.092, 11.346], [9.097, 1.058, 22.346], [5.173, 9.895, 23.046], [7.919, 5.986, 19.006], [3.9, 2.752, 24.244], [5.372, 6.216, 22.734], [9.487, 7.924, 22.001], [6.602, 8.28, 19.215], [2.345, 4.148, 20.329], [9.677, 5.904, 20.598], [3.687, 2.468, 20.271], [8.375, 9.721, 20.854], [2.793, 7.778, 23.99], [9.368, 5.993, 16.65], [1.005, 4.428, 22.551], [5.266, 2.682, 22.704], [7.727, 1.016, 23.882], [0.335, 6.425, 22.534], [8.384, 7.756, 15.167], [1.224, 2.472, 20.994], [7.869, 1.067, 20.156], [2.553, 4.431, 23.853], [3.354, 9.733, 24.439], [8.848, 3.812, 22.095], [7.219, 6.79, 21.702], [10.434, 2.627, 22.811], [2.481, 0.813, 20.575], [5.972, 8.164, 23.536], [6.821, 6.003, 24.231], [3.759, 4.336, 22.208], [6.287, 4.401, 22.327], [6.296, 0.696, 19.03], [8.687, 9.537, 23.844], [1.098, 8.373, 23.081], [10.193, 5.947, 18.536], [5.963, 4.517, 19.326], [5.184, 9.695, 18.085], [7.749, 4.401, 20.409], [7.948, 7.637, 23.405], [1.134, 4.975, 15.403], [9.096, 2.686, 24.363], [2.954, 1.024, 14.749], [1.422, 2.761, 24.416], [1.523, 6.187, 24.295], [1.077, 0.77, 22.875], [0.84, 9.946, 20.622], [8.317, 7.759, 20.2], [6.531, 2.618, 20.628], [1.179, 7.853, 15.793], [10.184, 9.866, 22.282], [3.826, 7.806, 22.332], [3.811, 9.727, 20.3], [5.234, 2.637, 18.882], [6.11, 0.073, 24.622], [5.883, 6.409, 18.672], [4.258, 7.674, 18.353], [9.56, 2.797, 16.763], [0.877, 10.408, 16.715], [3.287, 7.71, 20.273], [10.464, 2.394, 18.341], [9.427, 0.63, 18.844], [7.859, 4.329, 23.729], [6.307, 6.146, 16.71], [6.39, 0.954, 22.317], [1.957, 6.236, 20.877], [0.665, 4.174, 19.061], [6.62, 2.768, 24.212], [9.251, 6.062, 23.741], [3.776, 0.956, 22.368], [3.978, 6.044, 24.253], [0.38, 9.717, 18.583], [2.652, 1.152, 24.014], [6.259, 9.38, 16.594], [6.362, 6.243, 13.872], [2.622, 4.554, 16.561], [1.766, 2.651, 16.766], [4.833, 6.467, 20.557], [2.522, 0.855, 16.619], [10.264, 8.099, 13.483], [5.698, 3.471, 13.294], [3.328, 4.235, 18.449], [5.43, 8.6, 13.449], [1.687, 0.98, 18.727], [10.188, 6.929, 14.988], [8.788, 2.938, 19.542], [1.935, 8.407, 18.739], [2.63, 7.678, 16.994], [6.151, 1.25, 14.912], [4.032, 6.334, 12.635], [4.0, 3.671, 15.586], [9.78, 8.0, 18.765], [6.818, 9.677, 14.6], [6.056, 2.967, 17.13], [9.895, 3.51, 14.826], [7.487, 5.958, 15.324], [5.843, 3.004, 15.252], [1.586, 6.129, 17.767], [4.124, 1.107, 17.724], [9.314, 5.522, 14.084]]}, "structure_after_r2SCAN": {"cell_angstrom": [10.5, 10.5, 30.0], "elements": "O O O Si O O O Si Si Si O O O O Si O O O O O O O O O O Si Si O O O Si Si O Si O O Si O O O Si Si Si O Si O O Si O O O O O O O O Si O Si O O Si Si O Si O Si Si O Si O O O Hf O O Hf O O Hf O O O Hf O O Hf Hf Hf O O Hf Hf O O O Hf Hf O O O O O O O Hf O Hf Hf Hf O O O O O O O Hf O O Hf O O Hf O Hf O O O Hf Hf O Hf O O O O O O O O Hf Hf O O Ta O O Ta O O O O O Ta O O Ta O O O O Y O Y Ta Ta O O O", "tags": "10011101101011011000001010011010111000100000101001110010001011000011011122122111111212222111221121222212211112121222111122112111111121211222212111111111111111111111111111", "positions_angstrom": [[8.556, 10.119, 12.586], [8.244, 7.063, 5.378], [1.873, 1.411, 7.198], [2.968, 1.321, 13.048], [1.65, 5.18, 12.257], [2.638, 6.25, 10.24], [1.326, 9.439, 7.467], [7.358, 7.493, 10.426], [9.92, 2.685, 9.846], [7.905, 9.722, 8.674], [6.94, 1.48, 12.023], [9.821, 8.393, 6.657], [8.669, 7.697, 11.384], [2.068, 2.674, 12.84], [4.308, 3.884, 6.587], [2.262, 0.05, 12.378], [5.625, 3.134, 10.474], [9.495, 9.501, 9.004], [7.973, 9.884, 5.463], [5.726, 4.216, 5.864], [7.394, 2.097, 5.731], [3.8, 10.243, 7.692], [9.278, 2.09, 13.262], [7.485, 3.846, 7.78], [7.601, 6.196, 9.452], [7.238, 3.66, 6.167], [0.405, 1.994, 6.947], [0.755, 3.1, 10.643], [3.386, 9.497, 16.58], [1.698, 5.361, 7.934], [5.405, 7.18, 12.749], [2.68, 9.256, 8.314], [3.218, 3.821, 10.671], [1.796, 9.404, 11.374], [9.133, 1.525, 10.654], [7.784, 0.582, 7.793], [1.443, 4.853, 6.403], [3.001, 4.612, 5.892], [4.364, 1.513, 12.269], [8.394, 4.509, 5.389], [8.338, 4.94, 8.638], [3.43, 1.327, 7.587], [1.965, 6.646, 8.873], [0.536, 7.417, 8.93], [9.52, 8.857, 12.111], [4.382, 4.26, 8.191], [9.122, 4.092, 9.747], [0.031, 8.687, 8.059], [7.431, 8.528, 7.635], [2.435, 9.602, 9.899], [3.532, 6.271, 16.018], [7.539, 4.095, 15.056], [0.649, 3.451, 6.31], [0.347, 5.81, 5.6], [7.113, 9.098, 9.947], [4.195, 2.248, 6.5], [9.213, 5.822, 5.915], [9.158, 5.789, 7.542], [5.659, 2.473, 11.988], [9.852, 1.128, 6.067], [2.094, 7.96, 12.044], [1.908, 3.698, 11.589], [8.248, 0.815, 6.239], [3.086, 7.684, 8.254], [8.273, 8.459, 6.22], [10.147, 2.132, 8.342], [2.609, 6.45, 11.834], [4.293, 3.343, 9.569], [3.798, 1.894, 9.059], [8.533, 1.256, 12.147], [0.194, 9.516, 11.24], [6.043, 7.129, 11.263], [9.048, 1.096, 22.145], [5.124, 9.932, 22.846], [7.886, 6.024, 18.814], [3.85, 2.79, 24.044], [5.324, 6.253, 22.534], [9.441, 7.96, 21.805], [6.561, 8.307, 19.037], [2.322, 4.19, 20.149], [9.625, 5.93, 20.408], [3.666, 2.501, 20.095], [8.364, 9.756, 20.646], [2.744, 7.815, 23.79], [9.331, 6.014, 16.485], [0.956, 4.466, 22.351], [5.218, 2.72, 22.503], [7.678, 1.053, 23.682], [0.286, 6.462, 22.333], [8.373, 7.819, 15.073], [1.197, 2.504, 20.802], [7.872, 1.099, 19.95], [2.504, 4.468, 23.653], [3.305, 9.77, 24.239], [8.809, 3.854, 21.908], [7.168, 6.838, 21.504], [10.385, 2.664, 22.61], [2.449, 0.846, 20.385], [5.923, 8.201, 23.335], [6.772, 6.04, 24.031], [3.71, 4.373, 22.008], [6.238, 4.438, 22.126], [6.294, 0.72, 18.847], [8.638, 9.574, 23.644], [1.049, 8.41, 22.881], [10.172, 5.975, 18.353], [5.941, 4.539, 19.16], [5.164, 9.716, 17.936], [7.738, 4.429, 20.212], [7.899, 7.674, 23.205], [1.119, 5.0, 15.264], [9.046, 2.723, 24.163], [3.019, 1.065, 14.655], [1.373, 2.798, 24.216], [1.474, 6.224, 24.094], [1.028, 0.807, 22.675], [0.798, 9.986, 20.429], [8.283, 7.791, 20.004], [6.543, 2.645, 20.45], [1.196, 7.877, 15.586], [10.135, 9.903, 22.082], [3.777, 7.843, 22.132], [3.784, 9.755, 20.131], [5.236, 2.649, 18.727], [6.061, 0.11, 24.421], [5.843, 6.422, 18.508], [4.23, 7.695, 18.178], [9.536, 2.847, 16.6], [0.85, 10.435, 16.534], [3.239, 7.745, 20.079], [10.457, 2.426, 18.151], [9.409, 0.664, 18.631], [7.81, 4.366, 23.529], [6.248, 6.161, 16.547], [6.341, 0.991, 22.117], [1.903, 6.278, 20.696], [0.649, 4.212, 18.875], [6.571, 2.805, 24.012], [9.202, 6.099, 23.541], [3.727, 0.993, 22.168], [3.929, 6.081, 24.052], [0.339, 9.736, 18.387], [2.603, 1.189, 23.814], [6.229, 9.428, 16.434], [6.366, 6.313, 13.756], [2.605, 4.572, 16.406], [1.763, 2.683, 16.621], [4.775, 6.483, 20.368], [2.517, 0.871, 16.492], [10.242, 8.175, 13.376], [5.696, 3.547, 13.17], [3.312, 4.289, 18.286], [5.381, 8.66, 13.344], [1.658, 0.996, 18.542], [10.157, 6.982, 14.837], [8.793, 2.975, 19.365], [1.909, 8.449, 18.554], [2.616, 7.703, 16.812], [6.126, 1.323, 14.778], [4.005, 6.363, 12.614], [3.993, 3.71, 15.429], [9.76, 8.019, 18.581], [6.79, 9.759, 14.456], [6.052, 3.012, 16.987], [9.88, 3.578, 14.678], [7.477, 6.017, 15.209], [5.842, 3.078, 15.114], [1.569, 6.176, 17.605], [4.103, 1.132, 17.612], [9.302, 5.593, 13.913]]}, "run_times": ["melt and quench of 2 cells with the learned potential PET-MAD, 64 runs (170 atoms): 2,291 to 6,774 s each on 4 vCPUs (AMD EPYC, Intel Xeon).", "r²SCAN relaxation, 128 runs (170 atoms): 118 to 1,296 s each on 16 vCPUs (AMD EPYC, Intel Xeon).", "HSE06 single point, 4 runs (170 atoms): 442 to 1,157 s each on 16 vCPUs (AMD EPYC)."]}